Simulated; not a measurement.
{"formula": "KTbTeSe", "space_group": "R3m", "property": "refractive index and optical absorption", "method": {"name": "r²SCAN+rVV10 by independent particles, moved to HSE06's gap, without excitons, local fields, phonons or spin–orbit coupling", "program": "our DFT code", "known_error": "We have no test with 4f electrons held in the core, and in our tests on 54 other crystals with direct gaps over 1.2 eV, it missed the refractive index measured below the gap by 3% on average."}, "notes": ["If p, d or f levels of Te form a band edge, spin–orbit coupling mixes them, which can shrink the spread between polarisations. The 4f electrons of Tb are held in the core, so every transition from or to them is missing, and the real crystal can absorb light below these onsets.", "The onsets share the error of HSE06's gap. In our tests on six semiconductors with 4f electrons in the core, HSE06's gap was narrower than the measured one, mostly an edge of absorption, by 0.35 eV on average and by up to 0.6.", "Coordinates of k are in the reciprocal axes of the conventional cell.", "The remaining notes are on the crystal's structure and ground state.", "Tb is calculated as trivalent, with its 4f electrons held in the core, so their moment and levels are left out. Its PAW file is pslibrary's, regenerated with an added f projector that was set by agreement with VASP.", "The gap in r²SCAN+rVV10 is typically 20 to 30% too narrow, by our tests.", "With spin–orbit coupling a gap in r²SCAN+rVV10 is usually too narrow, so it needn't be nearer the real one than the gap without.", "The ground state's values with spin–orbit coupling are our DFT code's without it, plus the changes that VASP finds in r²SCAN, since our DFT code can't add it with our PAW files that hold 4f electrons in the core."], "caution": "Some of these results are doubtful; see the notes after them.", "structure": {"cell": {"a": 4.319, "c": 23.548}, "sites": [["K", "3a", 0, 0, 0], ["Tb", "3a", 0, 0, 0.4894], ["Te", "3a", 0, 0, 0.2327], ["Se", "3a", 0, 0, 0.7592]], "relaxed_in": "r²SCAN+rVV10", "starting_structure": "a calculated one from the Open Quantum Materials Database"}, "values": {"refractive_index_at_long_wavelengths": 2.42, "electronic_permittivity": 5.84, "refractive_index_at_589_nm": 2.65, "refractive_index_at_589_nm_by_polarisation": {"across c": 2.74, "along c": 2.46}, "birefringence_at_long_wavelengths": 0.163, "birefringence_at_589_nm": 0.278, "abbe_number": null, "onset_of_direct_absorption_at_1_per_μm_eV": 2.95, "onset_above_band_gap_eV": 0.93, "onset_of_direct_absorption_at_10_per_μm_eV": 3.03, "direct_absorption_at_589_nm_per_μm": 0, "efficiency_of_an_ideal_solar_cell_0.5_μm_thick_by_direct_absorption_percent": 3.3}, "ground_state": {"method": "r²SCAN+rVV10", "program": "our DFT code", "energy_above_hull_meV_per_atom": 14, "magnetic_order_without_4f_moments": "none"}, "notes_on_the_results": {"notes": ["Every transition is moved up by 0.46 eV, which makes the least direct gap 2.95 eV, as in HSE06. The band gap in HSE06 is 2.02 eV, and without phonons nothing is absorbed between the two.", "The transition across r²SCAN+rVV10's least direct gap, at the zone-boundary point k = (0, 0.5, 1), is allowed: its Kane energy 2|p|²/m is 2.09 eV, as a mean over polarisations (3.1 across c and 0.00 along c).", "Some polarisation reaches 1 per μm at 2.95 eV, and at 3.24 eV all of them do, a spread of 0.29 eV. By axis, it is first reached at 2.95 eV across c and 3.24 eV along c.", "Up to 10 eV, the mean ε₂, smoothed by 0.1 eV, has peaks of 10 at 3.4 eV and 8.2 at 6.6 eV.", "The mean index rises by 0.2582 from 656 to 486 nm, for an Abbe number of 6.4, which doesn't count, since with phonons the crystal would absorb some of that light across its indirect gap.", "Sunlight (AM1.5G) offers 14.2 mA/cm² above the band gap of 2.02 eV, of which a film 500 nm thick on a mirror, with no reflection at its front, absorbs 2.2 by direct transitions. With only the radiative loss of a perfect absorber with that gap, a film's efficiency would be 3.3%. With so indirect a gap a real film also absorbs with a phonon's help, as silicon does, and could be far more efficient.", "Spin–orbit coupling, which is left out, narrows the least direct gap by an estimated 0.12 eV, and may move the onsets by as much.", "The remaining notes are on the crystal's structure and ground state.", "The ground state's band edges weren't searched for again with spin–orbit coupling, so its gap with that may be too wide."]}, "run_times": {"this_property": ["Our DFT code, HSE06 single point with band energies (4 atoms, 81 k-points, bands at 3 k-points): 26 s on 16 vCPUs (AMD EPYC).", "Our DFT code, r²SCAN+rVV10 single point with independent-particle optics (4 atoms, 196 k-points, 54 bands, k·p interpolation between the k-points): 23 s on 4 vCPUs (Intel Xeon).", "Our DFT code, r²SCAN+rVV10 single point with independent-particle optics (4 atoms, 196 k-points, 1 k-point for the optics, 14 empty bands): 19 s on 4 vCPUs (Intel Xeon).", "Together these used 9.7 vCPU-minutes."]}}